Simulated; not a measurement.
{"formula": "Ge2BrF4", "space_group": "C2", "property": "effective masses", "method": {"name": "r²SCAN+rVV10 without spin–orbit coupling or phonons, as the bare bands' conductivity masses, averaged over each edge's carriers at 300 K", "program": "The DFT code and BoltzTraP2 26.3.1", "known_error": "We have no test on bands as narrow as its holes', whose masses depend strongly on the functional, and whose real carriers often hop as small polarons, while in our tests the electrons' masses of 12 semiconductors were 8% off HSE06's."}, "notes": ["The layers lie in the bc plane.", "A carrier's mass is the harmonic mean over directions.", "The distance to the next band is the least at one k-point, among the states within 0.1 eV of the edge.", "Coordinates of k are in the reciprocal axes of the conventional cell.", "The remaining notes are on the crystal's structure and ground state.", "The gap of a halide in r²SCAN+rVV10 is typically 25 to 35% too narrow, by our tests."], "values": {"electron_mass_mₑ": 0.79, "electron_masses_by_direction_mₑ": {"at 27° from the normal to the ab plane": 0.61, "at 2° from [10−1]": 0.89, "along b": 0.98}, "electron_mass_within_layers_mₑ": 0.81, "electron_density_of_states_mass_mₑ": 0.79, "effective_density_of_conduction_states_at_300_K_per_cm3": 1.8e+19, "conduction_bottom_at": "zone-boundary point k = (1, 0, −0.5)", "distance_to_the_next_conduction_band_eV": 0.87, "hole_mass_mₑ": 3.9, "hole_masses_by_direction_mₑ": {"along b": 1.8, "along a": 6.0, "normal to the ab plane": 18}, "hole_mass_within_layers_mₑ": 3.2, "hole_density_of_states_mass_mₑ": 8.3, "effective_density_of_valence_states_at_300_K_per_cm3": 6e+20, "valence_top_at": "zone-boundary point k = (0.5, 0.5, −0.5)", "distance_to_the_next_valence_band_eV": 0.16}, "structure": {"cell": {"a": 13.882, "b": 5.362, "c": 6.988, "beta": 100.42}, "sites": [["Ge", "2a", 0, 0, 0], ["Ge", "2b", 0, 0.1599, 0.5], ["Ge", "4c", 0.1731, 0.5201, 0.3559], ["Br", "4c", 0.1337, 0.6867, 0.995], ["F", "4c", 0.0267, 0.9291, 0.33], ["F", "4c", 0.0303, 0.4092, 0.3363], ["F", "4c", 0.1231, 0.1753, 0.6213], ["F", "4c", 0.1942, 0.2241, 0.258]], "relaxed_in": "r²SCAN+rVV10", "starting_structure": "a calculated one from the Alexandria database"}, "ground_state": {"method": "r²SCAN+rVV10", "program": "dft", "energy_above_hull_meV_per_atom": 53, "magnetic_order": "none"}, "notes_on_the_results": {"notes": ["The remaining notes are on the crystal's structure and ground state.", "The crystal's relaxation began in space group P1 with 14 atoms in the primitive cell, and ended within 0.03 Å of the higher symmetry of space group C2."]}, "run_times": {"this_property": ["r²SCAN+rVV10 single point with band energies, 5 runs (14 atoms, 45 k-points): from 18 s (bands at 209 k-points) to 64 s (bands at 320 k-points) on 16 vCPUs (Intel Xeon), summing to 2.9 min.", "BoltzTraP2, band interpolation and Boltzmann transport (14 atoms, 5 bands, 594 irreducible k-points): 8 s on 4 vCPUs (AMD EPYC).", "Together these used 47 vCPU-minutes."]}}